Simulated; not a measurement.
{"reaction": "LaCp3(OH2) → LaCp3 + H2O", "what": "Loss of OH2 from aquatris(cyclopentadienyl)lanthanum as a neutral molecule, in the gas", "ligands": {"Cp": "cyclopentadienyl", "OH2": "aqua"}, "about": "Each species is calculated as one uncharged molecule in vacuum, in its lowest form found, whatever its form in a real solid, liquid or vapour. Molecules are chosen to fill series, and some have never been made.", "series": ["Loss of L from LaCp3L as a neutral molecule, in the gas"], "method": {"program": "The DFT code, in Gaussian basis sets, with all electrons and scalar relativity (X2C).", "structures": "Shapes, conformers and spins were searched with the learned potential OrbMol-v2. The lowest few of each spin were then relaxed in PBE0-D3(BJ), which also gave the harmonic vibrations. That used x2c-TZVPPall on C and H, and the energies' basis on other atoms.", "energies": "Single points on those structures, each with a search for lower electronic states, in x2c-TZVPPall (quadruple zeta from K on) with added diffuse functions, and with no counterpoise correction. Open shells are unrestricted, and so is a singlet where that lowers it. Each species has the spin that is lowest in ωB97M-V, which is the main method. ωB97M(2) is a double hybrid.", "CCSD(T)": "On restricted Hartree–Fock orbitals, in x2c-TZVPPall, plus MP2's change on going to x2c-QZVPPall with added diffuse functions. Hf to Hg instead have cc-pwCVTZ-PP and cc-pwCVQZ-PP, with core potentials. The valence is correlated, with any shells just under it, and the rest is frozen. It isn't extrapolated to a complete basis.", "thermal_terms": "An ideal gas at 1 bar, of rigid rotors with PBE0-D3(BJ)'s unscaled harmonic vibrations. The entropy of modes under about 100 cm⁻¹ is damped by Grimme's formula. Only one conformer counts, so entropies and free energies of floppy molecules are rough. All the methods share these terms, and the spin–orbit shift.", "charges_and_bond_orders": "Intrinsic charges and spin populations come from the DFT code's own form of intrinsic atomic orbitals, and bond orders are Wiberg–Mayer indices in similar orbitals.", "spin_orbit_coupling": "Its shift is that of self-consistent two-component PBE0, in a triple-zeta basis with spin–orbit core potentials on heavy atoms. A light degenerate radical has its first-order lowering instead, and a free F, Cl or Br atom has its hydride's shift plus that lowering (an atom's from the DFT code's built-in PBE atom)."}, "check_against_measurements": "This reaction counts as unchecked, as the check had too few cases like it. On 25 measured binding enthalpies of neutral ligands (mostly CO on transition metals, and amines and ethers on group 13), ωB97M-V is off by a mean of 13 kJ/mol (12%), and misses the marks that were set beforehand.", "check_of_the_search": "Of 139 random reactions that were searched again, with 2.5 times the effort and other random starts, 0 of 263 species and 2 of 32 saddles came out over 4 kJ/mol lower. The largest fall in a barrier was 41 kJ/mol (13%). The reaction enthalpies moved by a mean of 0.1 kJ/mol (0.04%). That leaves out 1 whose repeat hadn't ended.", "products_less_reactants": {"enthalpy_at_298_K_kJ_per_mol": {"ωB97M-V": 57.0, "PBE0-D3(BJ)": 51.3, "r²SCAN-D4": 56.1, "ωB97M(2)": 55.7, "CCSD(T)": 54.9}, "agreement": "The 5 values agree on its sign. They span 6 kJ/mol, or 10% of ωB97M-V's.", "its_parts_kJ_per_mol": {"ωB97M-V electronic energy": 62.5, "spin–orbit shift": -0.1, "PBE0-D3(BJ) zero-point energy": -6.3, "heating to 298 K": 0.8}, "PBE0-D3(BJ)_entropy_at_298_K_J_per_mol_K": 115, "ωB97M-V_Gibbs_energy_at_1_bar_kJ_per_mol": {"298 K": 23, "500 K": -1, "700 K": -24}, "D3(BJ)_dispersion's_part_of_PBE0's_value_kJ_per_mol": 11.0}, "the_broken_bond_in_PBE0-D3(BJ)": {"ligand": "OH2", "distances_Å": {"La–O": 2.655}, "bond_order": 0.26, "relaxed_force_constant_N_per_m": 45, "ligand's_intrinsic_charge_e": 0.12, "ligand's_Bader_charge_e": 0.01, "electronic_energy_to_part_the_unrelaxed_fragments_kJ_per_mol": 62, "their_relaxation_afterwards_kJ_per_mol": {"the rest": -5, "the ligand": 0}}, "ceilings_on_the_rate": {"method": "A rough ceiling, as no path was searched: the equilibrium constant, times the rate at which the two products would rejoin if every collision of hard spheres 5 Å across did so, and at most kT/h. A barrier to rejoining, a change of spin or the need to line up makes the real rate lower, perhaps by powers of ten. It's the forward rate alone, in the high-pressure limit, so a small molecule at a reactor's pressure can be far slower, and a surface far faster. The rates aren't checked against measurements, and an error of 10 kJ/mol changes one 8-fold at 300 °C. The methods share their entropies, whose error can be tenfold too, and isn't in the spread.", "200 °C": {"log10_of_the_rate_per_s": {"ωB97M-V": 9.8, "PBE0-D3(BJ)": 10.4, "r²SCAN-D4": 9.9, "ωB97M(2)": 9.9, "CCSD(T)": 10.0}, "spread_across_methods_in_powers_of_ten": 0.6, "in_ωB97M-V": {"set_by": "the products' parting", "ΔH_kJ_per_mol": 55, "log10_of_the_prefactor_of_exp(−ΔH/RT)_per_s": 15.8}}, "300 °C": {"log10_of_the_rate_per_s": {"ωB97M-V": 10.8, "PBE0-D3(BJ)": 11.3, "r²SCAN-D4": 10.9, "ωB97M(2)": 10.9, "CCSD(T)": 11.0}, "spread_across_methods_in_powers_of_ten": 0.5, "in_ωB97M-V": {"set_by": "the products' parting", "ΔH_kJ_per_mol": 53, "log10_of_the_prefactor_of_exp(−ΔH/RT)_per_s": 15.6}}, "400 °C": {"log10_of_the_rate_per_s": {"ωB97M-V": 11.5, "PBE0-D3(BJ)": 12.0, "r²SCAN-D4": 11.6, "ωB97M(2)": 11.6, "CCSD(T)": 11.7}, "spread_across_methods_in_powers_of_ten": 0.4, "in_ωB97M-V": {"set_by": "the products' parting", "ΔH_kJ_per_mol": 51, "log10_of_the_prefactor_of_exp(−ΔH/RT)_per_s": 15.5}}}, "species": [{"species": "LaCp3(OH2)", "name": "aquatris(cyclopentadienyl)lanthanum", "formula": "C15H17LaO", "spin": "singlet", "starts_relaxed": {"by the learned potential": 48, "by DFT, until clearly higher": 2}, "in_PBE0-D3(BJ)": {"bonds_to_the_centre": [{"ligand": "Cp", "count": 1, "binds": "by 5 of its 5 possible donor atoms", "distances_Å": {"La–C": [2.815, 2.817, 2.853, 2.866, 2.883]}, "sum_of_those_bonds'_orders": 0.99, "ligand's_intrinsic_charge_e": -0.42}, {"ligand": "Cp", "count": 1, "binds": "by 5 of its 5 possible donor atoms", "distances_Å": {"La–C": [2.815, 2.827, 2.854, 2.855, 2.87]}, "sum_of_those_bonds'_orders": 1.0, "ligand's_intrinsic_charge_e": -0.42}, {"ligand": "Cp", "count": 1, "binds": "by 5 of its 5 possible donor atoms", "distances_Å": {"La–C": [2.811, 2.812, 2.817, 2.831, 2.835]}, "sum_of_those_bonds'_orders": 1.05, "ligand's_intrinsic_charge_e": -0.39}, {"ligand": "OH2", "count": 1, "distances_Å": {"La–O": 2.655}, "bond_order": 0.26, "relaxed_force_constant_N_per_m": 45, "ligand's_intrinsic_charge_e": 0.12}], "angles_degrees": {"Cp–La–Cp": [119], "Cp–La–O": [94, 100]}, "centre's_charge_e": {"intrinsic": 1.11, "Bader": 1.9}, "dipole_moment_D": 3.11, "highest_filled_level_eV": -5.77, "orbital_gap_eV": 4.79, "zero_point_energy_kJ_per_mol": 720.5, "entropy_at_298_K_J_per_mol_K": 574, "strongest_harmonic_infrared_bands_[cm⁻¹,km/mol]": [[340, 345], [779, 561], [789, 111], [1039, 91], [3927, 85]], "atoms_Å": "La 0.000 0.000 0.000; C 2.293 1.269 1.202; C 2.740 0.840 -0.059; C 2.756 -0.568 -0.055; C 2.333 -1.006 1.217; C 2.038 0.128 1.993; H 2.239 2.299 1.532; H 3.025 1.477 -0.883; H 3.072 -1.201 -0.873; H 2.253 -2.033 1.540; H 1.702 0.125 3.020; C -1.262 1.665 -1.968; C -1.613 0.354 -2.329; C -0.446 -0.303 -2.763; C 0.624 0.612 -2.688; C 0.125 1.826 -2.189; H -1.954 2.431 -1.643; H -2.603 -0.074 -2.281; H -0.388 -1.320 -3.126; H 1.648 0.415 -2.969; H 0.697 2.730 -2.033; C -1.894 -0.830 1.933; C -0.863 -1.779 2.031; C -0.859 -2.540 0.845; C -1.902 -2.070 0.021; C -2.538 -1.008 0.690; H -2.155 -0.095 2.681; H -0.191 -1.903 2.867; H -0.196 -3.365 0.621; H -2.170 -2.462 -0.949; H -3.381 -0.440 0.324; O -0.747 2.263 1.170; H 0.048 2.662 1.533; H -1.067 2.867 0.495"}}, {"species": "LaCp3", "name": "tris(cyclopentadienyl)lanthanum", "formula": "C15H15La", "spin": "singlet", "starts_relaxed": {"by the learned potential": 32, "by DFT, until clearly higher": 1}, "in_PBE0-D3(BJ)": {"bonds_to_the_centre": [{"ligand": "Cp", "count": 3, "binds": "by 5 of its 5 possible donor atoms", "distances_Å": {"La–C": [2.808, 2.81, 2.814, 2.815, 2.832]}, "sum_of_those_bonds'_orders": 1.06, "ligand's_intrinsic_charge_e": -0.38}], "angles_degrees": {"Cp–La–Cp": [120]}, "centre's_charge_e": {"intrinsic": 1.15, "Bader": 1.88}, "dipole_moment_D": 0.01, "highest_filled_level_eV": -5.94, "orbital_gap_eV": 4.54, "zero_point_energy_kJ_per_mol": 657.5, "entropy_at_298_K_J_per_mol_K": 501, "strongest_harmonic_infrared_bands_[cm⁻¹,km/mol]": [[230, 32], [263, 60], [783, 587], [793, 90], [1039, 93]], "atoms_Å": "La 0.000 0.000 0.000; C -1.678 0.941 -2.046; C -0.981 -0.130 -2.630; C 0.368 0.259 -2.779; C 0.499 1.575 -2.300; C -0.761 1.994 -1.834; H -2.733 0.961 -1.811; H -1.404 -1.080 -2.923; H 1.156 -0.336 -3.221; H 1.406 2.159 -2.287; H -0.994 2.967 -1.423; C 2.585 -0.332 1.067; C 2.692 0.777 0.198; C 1.975 1.843 0.767; C 1.424 1.395 1.987; C 1.813 0.057 2.177; H 3.047 -1.299 0.923; H 3.238 0.803 -0.733; H 1.873 2.835 0.350; H 0.839 1.990 2.676; H 1.560 -0.564 3.022; C -1.232 -2.513 0.309; C -2.313 -1.632 0.126; C -2.390 -0.798 1.256; C -1.367 -1.179 2.152; C -0.651 -2.237 1.567; H -0.924 -3.291 -0.376; H -2.965 -1.597 -0.734; H -3.130 -0.027 1.427; H -1.177 -0.741 3.121; H 0.187 -2.757 2.007"}}, {"species": "H2O", "name": "water", "formula": "H2O", "smiles": "O", "spin": "singlet"}], "run_times": ["search over shapes, conformers and spins, with the learned potential OrbMol-v2, 3 runs (3 to 34 atoms): 13 to 480 s each on 4 vCPUs (AMD EPYC).", "PBE0-D3(BJ) relaxations and vibrations, in the DFT code, 2 runs (31 to 34 atoms): 278 to 1,156 s each on 16 vCPUs (AMD EPYC).", "single points in four functionals, with PBE0's charges and bond orders, in the DFT code, 2 runs (31 to 34 atoms): 197 to 432 s each on 16 vCPUs (AMD EPYC).", "PBE0-D3(BJ) relaxations and vibrations, in the DFT code (3 atoms): 7 s on 4 vCPUs (AMD EPYC).", "single points in four functionals, with PBE0's charges and bond orders, in the DFT code (3 atoms): 13 s on 4 vCPUs (AMD EPYC).", "PBE0 single points without and with spin–orbit coupling, in the DFT code, 2 runs (31 to 34 atoms): 15 to 48 s each on 16 vCPUs (AMD EPYC).", "CCSD(T) in a triple-zeta basis, and MP2 in a quadruple-zeta one, in the DFT code, 2 runs (31 to 34 atoms): 142 to 145 s each on one H200.", "PBE0 single points without and with spin–orbit coupling, in the DFT code (3 atoms): 3 s on 4 vCPUs (AMD EPYC).", "CCSD(T) in a triple-zeta basis, and MP2 in a quadruple-zeta one, in the DFT code (3 atoms): 3 s on 4 vCPUs (AMD EPYC).", "PBE0-D3(BJ) single points of the two unrelaxed fragments, in the DFT code (31 atoms): 40 s on 16 vCPUs (AMD EPYC)."]}